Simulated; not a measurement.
{"formula": "LiCuZrSe3", "space_group": "P2_1/m", "property": "electric field gradients and quadrupole couplings", "method": {"name": "r²SCAN", "program": "dft", "known_error": "In our tests on 74 crystals, 83 quadrupole couplings of various elements lay typically 10% from the measured ones, and within 25% four times in five, though small ones can be far off."}, "notes": ["The gradients are for atoms at rest. Vzz is the tensor's principal value of largest size. A coupling is the size of eQVzz/h, for the isotope's tabulated quadrupole moment Q (Stone, IAEA, INDC(NDS)-0833, 2021). A site's number counts its element's sites in the structure's order.", "The remaining notes are on the crystal's structure and ground state.", "r²SCAN puts Cu's and Ag's filled d levels too high, so such a compound's gap is typically 0.6 to 1.1 eV too narrow, and can close."], "caution": "Some of these results are doubtful; see the notes after them.", "structure": {"cell": {"a": 7.521, "b": 3.791, "c": 9.123, "beta": 104.25}, "sites": [["Li", "2e", 0.2352, 0.25, 0.2888], ["Cu", "2e", 0.0844, 0.25, 0.5898], ["Zr", "2e", 0.6865, 0.25, 0.177], ["Se", "2e", 0.0746, 0.25, 0.8498], ["Se", "2e", 0.5815, 0.25, 0.855], ["Se", "2e", 0.7391, 0.25, 0.4738]], "relaxed_in": "r²SCAN", "starting_structure": "a calculated one from the Alexandria database"}, "values": {"sites": {"Li": {"Vzz_1e21_V_per_m2": 0.059, "asymmetry": 0.29, "isotope": "7Li", "quadrupole_coupling_size_MHz": 0.057, "highest_NQR_line_MHz": 0.029}, "Cu": {"Vzz_1e21_V_per_m2": 1.64, "asymmetry": 0.3, "Vzz_axis": "at 40° to its shortest bond (to Se)", "isotope": "63Cu", "quadrupole_coupling_size_MHz": 8.72, "highest_NQR_line_MHz": 4.42}, "Zr": {"Vzz_1e21_V_per_m2": 2.19, "asymmetry": 0.64, "isotope": "91Zr", "quadrupole_coupling_size_MHz": 9.32, "highest_NQR_line_MHz": 2.62}, "Se1": {"Vzz_1e21_V_per_m2": 9.42, "asymmetry": 0.1}, "Se2": {"Vzz_1e21_V_per_m2": 1.52, "asymmetry": 0.71}, "Se3": {"Vzz_1e21_V_per_m2": -10.5, "asymmetry": 0.99}}}, "ground_state": {"method": "r²SCAN", "program": "dft", "energy_above_hull_meV_per_atom": 6, "magnetic_order": "none"}, "notes_on_the_results": {"notes": ["By Löwdin's projections, Cu's d orbitals hold 9.77 electrons, and dxy + dx²−y² − (dxz + dyz)/2 − dz² is +0.02, with z along the axis of Vzz. These counts move charge from anions to cations, so they compare only between sites with like neighbours, and to about 0.03 electron. A positive imbalance makes Vzz more positive, but uneven p orbitals, which aren't counted, often outweigh it.", "Where the asymmetry is near 1, Vzz's sign and axis say little."]}, "run_times": {"this_property": ["r²SCAN single point with electric field gradients (12 atoms, 150 k-points): 49 s on 4 vCPUs (Intel Xeon).", "r²SCAN single point (12 atoms, 150 k-points): 59 s on 4 vCPUs (Intel Xeon).", "Together these used 7.2 vCPU-minutes."]}}